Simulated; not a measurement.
{"formula": "VCrNiIr", "space_group": "Pmmm", "property": "magnetic moments under pressure", "method": {"name": "r²SCAN, from cells of slightly less and more volume with the shape and atoms relaxed, at 0 K", "program": "dft", "known_error": "In our tests of r²SCAN on three strongly magnetic metals, the net moment's fall with pressure was within 12% of the measured one in two of them, but three times too small in YFe₂, and in 29 crystals whose d ln m/d ln V was 1 or more, another meta-GGA found no magnetic order in half, and typically differed by a factor of two in the rest."}, "notes": ["The values leave out spin–orbit coupling.", "The remaining notes are on the crystal's structure and ground state.", "r²SCAN puts the magnetic metals Cr, Fe and Co too low in energy beside many of their compounds, so one that has been made can seem unstable, most of all where that element is among its competing phases.", "r²SCAN can give a metal moments that are too large, or that the real one lacks, and can choose the wrong order."], "values": {"log_moment_slope_with_log_volume": 3.08, "hydrostatic_bulk_modulus_GPa": 206}, "structure": {"cell": {"a": 3.636, "b": 3.749, "c": 3.699}, "sites": [["V", "1a", 0, 0, 0], ["Cr", "1f", 0.5, 0.5, 0], ["Ni", "1g", 0, 0.5, 0.5], ["Ir", "1d", 0.5, 0, 0.5]], "relaxed_in": "r²SCAN", "starting_structure": "a calculated one from the Alexandria database"}, "ground_state": {"method": "r²SCAN", "program": "dft", "energy_above_hull_meV_per_atom": 57, "magnetic_order": "ferrimagnetic"}, "notes_on_the_results": {"notes": ["With 2% less and more volume (steps of 0.02 in ln V), and the shape and atoms relaxed, in the same magnetic order, the pressure changes by +4.35 and −3.91 GPa, which is a bulk modulus of 206 GPa. Each 1% of volume changes a by 0.30%, b by 0.47% and c by 0.24%.", "The integral of the spin density's size, which is 0.93 μB per atom, changes by −6.20% when squeezed and by +6.13% when stretched, so d ln m/d ln V is 3.08. The net moment changes by −0.051 and +0.047 μB per formula unit."]}, "run_times": {"this_property": ["r²SCAN relaxation in a fixed cell, 6 runs (4 atoms, 4,056 k-points, spin-polarised, 1 step): 13 to 20 s each on 16 vCPUs (AMD EPYC), summing to 1.8 min."]}}